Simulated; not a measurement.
{"formula": "CoNi", "space_group": "P4/nmm", "property": "relaxed structure and formation energy", "method": {"name": "r²SCAN", "program": "dft", "known_error": "On magnetic metals in our tests, it missed measured formation enthalpies by 0.08 eV per atom and volumes by 2% on average. Its competing phases and elements may have used any of our builds. Put on one zero, their energies agreed within 0.13 meV per atom in nine of ten, but about one magnetic run in fifty ended in another state."}, "notes": ["A learned potential took the relaxation's first steps, and DFT finished it. No distortion of lower symmetry was looked for, except any that an order of spins or orbitals brings, so the crystal may be unstable against one.", "The hull is built from a list of measured and predicted phases of these elements, in the same method. Most of those were relaxed by a learned potential and then loosely by DFT, which in a few left the potential's cell as it was.", "In our tests the cohesive energies of 22 transition metals missed by 0.4 eV per atom on average, and a compound carries its elements' errors in proportion.", "The states at the Fermi level are averaged over about 0.1 eV.", "The formation energy is relative to ferromagnetic fcc Co (lower in r²SCAN than its usual form) and ferromagnetic fcc Ni.", "r²SCAN puts the magnetic metals Cr, Fe and Co too low in energy beside many of their compounds, so one that has been made can seem unstable, most of all where that element is among its competing phases. In our tests, the formation energies of CoSb, Co₂P, Zr₂Co, HfCo₂, FeGe, FeSi and Cr₃Si lay about 0.1 to 0.2 eV per atom above measured ones, but those of Pt's alloys with Cr or Fe (CrPt₃, FePt, FePt₃ and Fe₃Pt) lay about as far below.", "r²SCAN can give a metal moments that are too large, or that the real one lacks, and can choose the wrong order."], "structure": {"origin_choice": 2, "cell": {"a": 2.47, "c": 6.959}, "sites": [["Co", "2c", 0.25, 0.25, 0.1241], ["Ni", "2c", 0.25, 0.25, 0.6264]], "relaxed_in": "r²SCAN", "before_relaxation": {"source": "a calculated one from the Alexandria database", "space_group": "P4/nmm", "origin_choice": 2, "cell": {"a": 2.475, "c": 7.091}, "sites": [["Co", "2c", 0.25, 0.25, 0.1239], ["Ni", "2c", 0.25, 0.25, 0.6273]]}}, "values": {"formation_energy_eV_per_atom": 0.003, "energy_above_hull_meV_per_atom": 27, "cohesive_energy_eV_per_atom": 4.69, "band_gap_eV": 0.0, "states_at_fermi_level_per_eV_per_atom": 0.83, "unenhanced_sommerfeld_coefficient_mJ_per_K2_per_mol_of_atoms": 1.97, "density_g_per_cm3": 9.2, "volume_Å3_per_atom": 10.62, "magnetic_order": "ferromagnetic", "kind_of_order_is_decided_in_this_method": true, "net_moment_μB_per_formula_unit": 2.55, "dimensions_of_bonding": 3, "is_polar": false, "nearest_neighbours_Å": {"Co–Co": 2.46, "Co–Ni": 2.46}, "neighbours": {"Co": "8 Co (4 at 2.46 and 4 at 2.47 Å) and 4 Ni at 2.46 Å [cuboctahedron]", "Ni": "4 Co at 2.46 Å and 8 Ni (4 at 2.47 and 4 at 2.48 Å) [cuboctahedron]"}, "lowest_mixture_of_other_formulas": [{"formula": "Co3Ni", "space_group": "P6_3/mmc", "share_of_atoms": 0.609, "formation_energy_eV_per_atom": -0.021, "structure_is_from": "the Materials Project"}, {"formula": "CoNi8", "space_group": "I4/mmm", "share_of_atoms": 0.391, "formation_energy_eV_per_atom": -0.007, "structure_is_from": "Alexandria"}], "energy_above_that_mixture_meV_per_atom": 19}, "measured": ["Measured on Co0.5Ni0.5 (alloy, fcc, Fm-3m): saturation moment per atom 1.173 μB (298 K).", "Measured on CoNi (alloy, Fm-3m): saturation moment per atom 1.235 μB (magnetic induction)."], "notes_on_the_results": {"notes": ["The crystal lies 27 meV per atom above another structure of this formula, one from our own calculations in space group Pmma. That structure has a formation energy of −0.024 eV per atom and 10.6 Å³ per atom, and is listed with 4 atoms in its primitive cell. On its own mesh of k-points, that structure's gap is zero in r²SCAN."]}, "run_times": {"relaxation_and_ground_state": ["The learned potential PET-OMat, first guess at the structure, which DFT may not use (4 atoms): 8 s on 4 vCPUs (Intel Xeon).", "r²SCAN single point, 17 runs: from 7 s (4 atoms, 196 k-points, spin-polarised) to 21 s (8 atoms, 1,024 k-points, spin-polarised) on 4 vCPUs (AMD EPYC), summing to 3.7 min.", "r²SCAN single point, 4 runs (8 atoms, 512 k-points, spin-polarised, light settings): 6 to 12 s each on 16 vCPUs (AMD EPYC), summing to 35 s.", "r²SCAN relaxation (4 atoms, 864 k-points, spin-polarised, 6 steps): 18 s on 4 vCPUs (AMD EPYC).", "r²SCAN relaxation, 5 runs (spin-polarised): from 8 s (8 atoms, 484 k-points, 5 steps) to 29 s (4 atoms, 5,054 k-points, 9 steps) on 16 vCPUs (AMD EPYC), summing to 74 s.", "r²SCAN single point with band energies (4 atoms, 5,054 k-points, bands at 433 k-points, spin-polarised): 14 s on 16 vCPUs (AMD EPYC).", "Together these used 49 vCPU-minutes."]}}